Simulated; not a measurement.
{"formula": "La4SnBi2", "space_group": "I-42d", "property": "Mössbauer parameters", "of": {"nucleus": "119Sn"}, "method": {"name": "r²SCAN+rVV10", "program": "dft", "known_error": "In our tests its isomer shifts missed 27 measured ones by 0.12 mm/s on average, and its splittings were typically a quarter off, and too large for tin(II)."}, "notes": ["The parameters are for atoms at rest. Velocities are for the γ ray of 23.87 keV. The splitting has the sign of eQVzz, for the excited level's tabulated quadrupole moment Q of −132 mb (Stone, IAEA, INDC(NDS)-0833, 2021).", "The hyperfine field rests on the calculated magnetic order, leaves out its orbital and dipolar parts, and isn't given as a value. At Sb in Pd₂MnSb it was 15% too large (Phys. Rev. C 13, OSTI 7362589).", "The isomer shift is against CaSnO₃ or SnO₂, from the density at the nucleus by a straight line that is fitted to the measured shifts of 27 sites. How well it ranks similar crystals hasn't been tested.", "Spin–orbit coupling is left out, which can move the gradients at and beside Sn and Bi. In our tests it moved some heavy elements' by next to nothing, and Bi's in Bi₂Se₃ by over half.", "The gradients are those of the magnetic state, whose order, uneven filling of the orbitals or slight distortion can give a site a gradient or an asymmetry that the structure's symmetry forbids."], "caution": "The crystal's structure or ground state is in some doubt; see the notes after the results.", "values": {"sites": {"Sn": {"isomer_shift_mm_per_s": 1.89, "quadrupole_splitting_mm_per_s": -0.39, "Vzz_1e21_V_per_m2": 4.71, "asymmetry": 0, "Vzz_axis": "along c", "contact_hyperfine_field_T": null}}}, "structure": {"cell": {"a": 9.815, "c": 9.87}, "sites": [["La", "16e", 0.069, 0.1826, 0.3006], ["Sn", "4a", 0, 0, 0], ["Bi", "8d", 0.3783, 0.25, 0.125]], "relaxed_in": "r²SCAN+rVV10", "starting_structure": "a calculated one from the Materials Project"}, "ground_state": {"method": "r²SCAN+rVV10", "program": "dft", "energy_above_hull_meV_per_atom": 7, "magnetic_order": "ferromagnetic"}, "notes_on_the_results": {"notes": ["At Sn the calculation gives a contact hyperfine field of −6.9 T, counted as positive along the crystal's net spin moment.", "By Löwdin's projections, Sn's valence shell holds 1.38 s and 3.18 p electrons, of which the p orbital along the axis of Vzz holds 1.07 electrons, and the two across it 1.06 each on average. These counts move charge from anions to cations, so they compare only between sites with like neighbours, and to about 0.03 electron. In our tests an imbalance of under 0.2 electron followed the gradient poorly. In a few test crystals an s electron was worth about +3.6 mm/s of shift, and a p electron −0.4.", "The remaining notes are on the crystal's structure and ground state.", "DFT often gives a metal weak moments that the real one lacks, so this one's may not be real."]}, "run_times": {"this_property": ["r²SCAN+rVV10 single point with electric field gradients, 2 runs (14 atoms, spin-polarised): 75 s (192 k-points) and 2.4 min (8×8×8 k-mesh) on 16 vCPUs (AMD EPYC).", "r²SCAN+rVV10 single point (14 atoms, 192 k-points, spin-polarised): 1.9 min on 16 vCPUs (AMD EPYC).", "Together these used 88 vCPU-minutes."]}}